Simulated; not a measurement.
{"formula": "Sc3CSb", "space_group": "Cmmm", "property": "plasma frequency and Fermi velocity", "method": {"name": "r²SCAN", "program": "The DFT code and BoltzTraP2 26.3.1", "known_error": "In our tests on 28 metals, its plasma frequencies missed the measured ones by 13% in the median and were mostly too high, most of all in the magnets Fe and FeSn, at 1.7 and 2.6 times the measured."}, "notes": ["BoltzTraP2 interpolated the bands from 3356 irreducible k-points. The sums over the Fermi surface are at 300 K, without spin–orbit coupling. The plasma frequency is Drude's, unscreened. All electrons are taken to have one mean free path λ, which isn't calculated. Correlations that make electrons heavier are left out."], "structure": {"cell": {"a": 6.307, "b": 13.434, "c": 4.46}, "sites": [["Sc", "4e", 0.25, 0.25, 0], ["Sc", "4g", 0.2367, 0, 0], ["Sc", "4j", 0, 0.1298, 0.5], ["C", "4i", 0, 0.1283, 0], ["Sb", "4j", 0, 0.3634, 0.5]], "relaxed_in": "r²SCAN", "starting_structure": "a calculated one from the Alexandria database"}, "values": {"plasma_frequency_eV": 2.69, "rms_fermi_velocity_1e5_m_per_s": 3.21, "resistivity_times_mean_free_path_1e-16_ohm_m2": 23.0, "lowest_plasma_frequency_eV": 2.25, "highest_plasma_frequency_eV": 3.14, "resistivity_times_mean_free_path_along_best_axis_1e-16_ohm_m2": 17.6, "resistivity_times_mean_free_path_along_worst_axis_1e-16_ohm_m2": 32.3}, "ground_state": {"method": "r²SCAN", "program": "dft", "energy_above_hull_meV_per_atom": 17, "magnetic_order": "none"}, "notes_on_the_results": {"notes": ["The plasma frequency is 3.14 eV along c, 2.62 along a and 2.25 along b, with a root mean square of 2.69. On their own k-mesh, these sums have 0.51 states per eV and atom at the Fermi level.", "The resistivity times λ is 17.6 × 10⁻¹⁶ Ω m² along c, 23.5 along a and 32.3 along b, with a harmonic mean of 23.0.", "The remaining notes are on the crystal's structure and ground state.", "The crystal lies 17 meV per atom above another structure of this formula, one from OQMD in space group Pm-3m."]}, "run_times": {"this_property": ["r²SCAN single point with band energies, 10 runs (10 atoms, 280 k-points): from 9 s (bands at 81 k-points) to 54 s (bands at 1,678 k-points) on 16 vCPUs, summing to 4.2 min.", "BoltzTraP2, band interpolation and Boltzmann transport, 4 runs (10 atoms, 6 bands): from 2 s (81 irreducible k-points) to 9 s (1,199 irreducible k-points) on 4 vCPUs (AMD EPYC), summing to 18 s.", "BoltzTraP2, band interpolation and Boltzmann transport (10 atoms, 6 bands, 3,356 irreducible k-points): 64 s on 32 vCPUs (AMD EPYC).", "Together these used 1.7 vCPU-hours."]}}